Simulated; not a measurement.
{"material": "R-3c Al₂O₃(0001) on Pm-3m RuAl(111)", "what": "A dielectric film's permittivity, and the inverse capacitance of its ideal interface, calculated in r²SCAN+rVV10", "check_against_measurements": "The interface capacitance from this method failed its check against measurements, so it is only an ideal, abrupt interface's and shouldn't be taken for a real device's. On six measured capacitors it did worse than guessing, being about 60 m²/F too low for two of amorphous Al₂O₃, for which sapphire stood in, and from 7 too low to 9 too high for the others. The permittivities were far better than guessing, but also missed the bars that were set beforehand: the static one through a few crystals with soft modes, and the electronic one narrowly.", "cell": {"method": "Both lattices are from r²SCAN+rVV10 in VASP, and the electrode is strained to fit the film. This is the pair's smallest fit, whose faces needn't be those that would grow. The learned potential PET-MAD, with D3's dispersion, relaxed 32 placings and chose the endings and how the two lie. r²SCAN+rVV10 in our DFT code then relaxed the stack to 0.01 eV/Å, within any symmetry that it nearly had, and with the electrode's last 3 Å held where that potential left it. The DFT runs have no spin. It wasn't searched for unstable modes, and nothing tests whether the two would react.", "film": {"bulk_lattice_lengths_A": [4.749, 4.749, 12.952], "atoms": 150, "thickness_between_outer_atoms_A": 20.2, "plane_at_the_interface_before_relaxing": "3 Al"}, "electrode": {"bulk_lattice_lengths_A": [2.979, 2.979, 2.979], "atoms": 48, "thickness_between_outer_atoms_A": 9.6, "plane_at_the_interface_before_relaxing": "4 Ru", "strain_in_the_plane": "−2.4% and −2.4%"}, "shortest_distance_across": "2.20 Å, from the electrode's Ru to the film's O"}, "definitions": "The permittivity is along the film's normal. For a film of thickness t, 1/C per area is t/(ε ε₀) plus this one interface's inverse capacitance, and a capacitor's other interface adds its own. t counts from where the film would begin if all its atoms had the density of its middle, and each Å by which that plane is moved into the film adds 11.29/ε m²/F. A negative value only means that the film acts thinner than t. The added oxide thickness is the same quantity in Å of SiO₂. The electrode's imperfect screening is included. A small part of that, the Fermi level's rise within its bands, was worked out from its levels outside the program. Here t counts from 0.85 Å above the electrode's highest atom. Our DFT code's own output counts t from the input's dielectric_boundary, midway between the two sides, and lacks that small part, so it prints another value.", "with_relaxed_ions": {"method": "r²SCAN+rVV10, on 4×4 k-points with 0.15 eV of Gaussian smearing. A charged sheet over the film draws in 3×10¹² electrons per cm², and the values come from a straight line through the potential's change in the film. The ions relax in its field, at 0 K, with the film free along its normal and in shear but clamped in its plane. Constant forces cancel those that the first relaxation left.", "program": "Our DFT code (PAW, 500 eV)", "known_error": "The permittivity was a median of 4% from measurements at room temperature, on 39 crystals, but four of the five measured above 30 came out 18 to 110% too high. The inverse capacitance failed its check, and in trials on about 40 stacks a thicker film, a tighter relaxation or an electrode's finer k-mesh moved it by up to 0.8 m²/F, but for one that then fell into another structure.", "warnings": ["Some of these results are doubtful; see the notes after them."], "errors_from_the_lines_bend_and_any_leak_alone": {"permittivity": 0.2, "inverse_capacitance_m2_per_F": 0.2}, "static_permittivity": 11.3, "inverse_interface_capacitance_m2_per_F": -0.9, "added_oxide_thickness_A": -0.3, "notes_on_the_results": {"warnings": ["The gate stack's results may be inaccurate because the permittivity varies by 1.5% near the middle of the film. Use a thicker film of one material."]}}, "with_frozen_ions": {"method": "r²SCAN+rVV10, on 4×4 k-points with 0.15 eV of Gaussian smearing. A charged sheet over the film draws in 3×10¹² electrons per cm², and the values come from a straight line through the potential's change in the film. The ions are frozen.", "program": "Our DFT code (PAW, 500 eV)", "known_error": "The permittivity was 5% too high on average, against 36 measured crystals. This inverse capacitance wasn't compared with measurements. A k-mesh twice as fine moved it by up to 0.3 m²/F on ten electrodes. VASP repeated it within 0.5 on five of the six stacks that had a value in both codes.", "errors_from_the_lines_bend_and_any_leak_alone": {"permittivity": 0.004, "inverse_capacitance_m2_per_F": 0.05}, "electronic_permittivity": 3.09, "inverse_interface_capacitance_m2_per_F": -1.0, "added_oxide_thickness_A": -0.4}, "bulk_crystal": {"method": "The dielectric response of the film's bulk crystal in r²SCAN+rVV10, along the film's normal, at 0 K and in a fixed cell", "program": "our DFT code", "known_error": "Against measurements, the electronic value was 5% too high on average (41 crystals). The static one was a median of 5% off (43), but up to 60% too high where a mode is soft, and over three times too high in rutile.", "pressure_at_this_lattice_GPa": 0.8, "static_permittivity": 11.2, "electronic_permittivity": 3.08}, "structure": {"about": "As relaxed above. The first 150 atoms are the film's.", "cell_in_the_plane_A": [[0.0, 8.226], [-7.124, -4.113]], "symbols": "Al O O O Al Al O O O Al Al O O O Al Al O O O Al Al O O O Al Al O O O Al Al O O O Al Al O O O Al Al O O O Al Al O O O Al Al O O O Al Al O O O Al Al O O O Al Al O O O Al Al O O O Al Al O O O Al Al O O O Al Al O O O Al Al O O O Al Al O O O Al Al O O O Al Al O O O Al Al O O O Al Al O O O Al Al O O O Al Al O O O Al Al O O O Al Al O O O Al Al O O O Al Al O O O Al Al Ru Al Ru Al Ru Al Ru Al Ru Al Ru Al Ru Al Ru Al Ru Al Ru Al Ru Al Ru Al Ru Al Ru Al Ru Al Ru Al Ru Al Ru Al Ru Al Ru Al Ru Al Ru Al Ru Al Ru", "positions_A": "-7.13 -4.11 37.19; -1.57 2.64 37.04; -3.88 1.44 37.04; -1.69 0.04 37.04; -4.75 2.74 36.16; -2.38 1.37 35.90; -5.49 1.46 34.89; -3.28 2.75 34.89; -5.50 4.02 34.89; -2.38 4.12 34.01; -4.75 2.74 33.57; -4.03 1.27 32.71; -3.84 4.11 32.71; -1.65 2.86 32.71; -2.38 1.37 31.88; -7.13 4.12 31.38; -3.11 0.11 30.55; -0.93 1.37 30.55; -3.11 2.63 30.55; -4.75 2.74 29.71; -2.38 1.37 29.23; -4.03 4.00 28.39; -6.21 2.74 28.39; -4.03 1.48 28.39; -2.38 4.12 27.55; -4.75 2.74 27.07; -3.11 2.86 26.23; -5.67 4.12 26.23; -0.73 1.26 26.23; -2.38 1.37 25.39; -4.75 0.00 24.90; -1.65 2.64 24.06; -3.83 1.38 24.06; -1.65 0.12 24.07; -4.76 2.75 23.23; -2.39 1.38 22.74; -5.48 1.48 21.91; -3.30 2.75 21.89; -5.48 4.00 21.91; -2.38 4.12 21.03; -4.75 2.75 20.58; -4.02 1.28 19.75; -3.85 4.12 19.69; -1.65 2.84 19.69; -2.40 1.38 18.77; -4.75 0.00 18.49; -3.18 0.16 17.61; -0.85 1.27 17.60; -3.17 2.71 17.53; -4.92 2.73 17.03; -2.38 4.12 37.19; -3.95 -1.47 37.04; -6.26 -2.68 37.04; -4.06 4.16 37.04; -0.01 2.74 36.16; -4.75 5.49 35.90; -0.74 1.46 34.89; -5.65 -1.37 34.89; -0.75 4.02 34.89; -4.75 0.00 34.01; -0.01 2.74 33.57; -6.41 -2.85 32.71; -6.21 0.00 32.71; -4.02 -1.26 32.71; -4.75 5.49 31.88; -2.38 4.12 31.38; -5.48 4.23 30.55; -3.30 5.49 30.55; -5.48 -1.48 30.55; -0.01 2.74 29.71; -4.75 5.49 29.23; -6.40 -0.11 28.39; -1.46 2.74 28.39; -6.40 -2.63 28.39; -4.75 0.00 27.55; -7.13 -1.37 27.07; -5.48 -1.26 26.23; -0.92 4.12 26.23; -3.11 5.38 26.23; -4.75 5.49 25.39; -7.13 4.12 24.91; -4.02 -1.48 24.06; -6.21 -2.74 24.07; -4.03 4.23 24.06; -0.01 2.74 23.23; -4.75 5.49 22.74; -0.74 1.49 21.91; -5.68 -1.36 21.91; -0.74 4.00 21.89; -4.75 0.00 21.08; -0.01 2.75 20.58; -6.38 -2.84 19.77; -6.23 0.00 19.75; -4.02 -1.27 19.75; -4.74 5.50 18.77; -0.01 0.00 18.59; -5.61 4.21 17.60; -3.20 5.50 17.53; -5.41 -1.44 17.61; -7.03 -1.50 17.03; -4.75 0.00 37.19; -6.32 2.64 37.04; -1.51 5.55 37.04; -6.43 0.04 37.04; -2.38 6.86 36.16; -7.13 1.37 35.90; -3.12 5.58 34.89; -0.90 6.86 34.89; -3.12 -0.09 34.89; -7.13 4.12 34.01; -2.38 -1.37 33.57; -1.66 5.38 32.71; -1.46 0.00 32.71; -6.40 2.86 32.71; -0.01 5.49 31.88; -4.75 0.00 31.38; -0.73 4.23 30.55; -5.67 1.37 30.55; -0.73 6.75 30.55; -2.38 6.86 29.71; -7.13 1.37 29.23; -1.65 -0.11 28.39; -3.84 -1.37 28.39; -1.65 5.60 28.39; -0.01 8.23 27.55; -2.38 6.86 27.07; -0.73 6.97 26.23; -3.30 0.00 26.23; -5.48 1.26 26.23; -0.01 5.49 25.39; -2.38 4.12 24.91; -6.40 2.63 24.07; -1.46 5.48 24.06; -6.40 0.11 24.06; -2.38 6.86 23.23; -7.13 1.36 22.74; -3.10 5.59 21.89; -0.93 6.85 21.91; -3.11 -0.11 21.91; -0.01 0.00 21.12; -2.38 6.85 20.58; -1.64 5.38 19.69; -1.48 0.02 19.77; -6.41 2.83 19.77; 0.00 5.47 18.77; -2.38 4.12 18.39; -0.77 4.13 17.53; -5.68 1.29 17.61; -0.68 6.86 17.60; -2.31 -1.22 17.03; -2.38 0.00 6.00; -1.19 6.17 6.73; -3.57 2.06 7.68; -2.38 0.00 8.53; -1.19 6.18 9.38; -3.57 2.07 10.25; -2.40 0.00 11.16; -1.18 6.19 12.01; -3.58 2.07 12.83; -2.41 0.08 13.83; -1.34 6.27 14.53; -3.79 -2.26 15.47; -2.38 4.12 6.00; -1.19 2.06 6.73; -3.57 -2.05 7.68; -2.38 4.12 8.53; -1.19 2.06 9.38; -3.56 -2.06 10.25; -2.38 4.12 11.17; -1.18 2.04 12.01; -3.55 -2.05 12.83; -2.38 4.12 13.80; -1.04 2.14 14.53; -3.28 1.97 15.47; -5.94 -2.05 6.00; -4.75 4.12 6.73; -0.01 4.12 7.68; -5.94 -2.05 8.53; -4.76 4.12 9.38; -0.01 4.11 10.25; -5.93 -2.04 11.16; -4.78 4.12 12.01; -0.01 4.10 12.83; -5.86 -2.06 13.83; -4.77 3.94 14.53; -0.01 0.00 15.65; -5.94 2.06 6.00; -4.75 0.00 6.73; -0.01 0.00 7.68; -5.94 2.06 8.53; -4.75 0.00 9.39; -0.01 0.00 10.29; -5.94 2.05 11.16; -4.75 0.00 12.02; -0.01 0.00 12.97; -5.99 1.99 13.83; -4.75 0.00 14.63; -0.07 4.41 15.47"}, "run_times": ["structure search with the learned potential PET-MAD and D3 (198 atoms): 661 s on 16 vCPUs (AMD EPYC).", "r²SCAN+rVV10 relaxation of the stack in our DFT code (198 atoms): 280 s on 16 vCPUs (AMD EPYC).", "r²SCAN+rVV10 gating of the stack with frozen ions in our DFT code (198 atoms): 380 s on 16 vCPUs (AMD EPYC).", "r²SCAN+rVV10 gating of the stack with relaxed ions in our DFT code (198 atoms): 699 s on 32 vCPUs (AMD EPYC).", "r²SCAN+rVV10 dielectric response of the bulk crystal in our DFT code (10 atoms): 32 s on 16 vCPUs (AMD EPYC)."]}